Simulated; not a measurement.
{"film": "amorphous In–Ga–Zn oxide (In:Ga:Zn = 1:3:2)", "defect": "a proton", "series": "Protons in whole cells of amorphous In–Ga–Zn oxides, from film to film", "method": "Plane-wave PAW DFT in our DFT code, at the one k-point (¼, ¼, ¼) and at the film's own fixed lattice. r²SCAN found the structures, with the middle of a smooth cutoff at 330 eV in the searches and then at 540 eV. HSE06, DD-PBE0 and HISS are single points at those structures, at 510 eV. DD-PBE0 has 1/ε∞ = 0.294 of exact exchange, by the film's calculated ε∞, and HISS is a double range-separated hybrid. An even number of electrons was relaxed without spin, and then tested for a lower magnetic state in r²SCAN, but not in the hybrids. \"HSE06, relaxed\" has each structure converged again in HSE06. The search alone was at the k-point (½, ½, ½). A site is named by the metals about its O in the perfect film. The proton was relaxed from three starts on every O, and from more on the lower ones, with no anneal of the film. The hydride was relaxed in holes throughout the cell, and again about the lowest. A minimum or a hop wasn't kept if its atoms that move over 0.5 Å are 20 or more, and form a chain across the cell, and so join their own images. A glass can relax for good when it's disturbed. So at low or limiting minima the defect was undone and the film relaxed, and any gain of over 0.05 eV was added back there, and at each minimum that is nearer to that film than to the first. That test can miss a gain, so a low site may still owe some of its depth to one. It can also find a gain that a form hadn't taken, which puts that form too high. At −1, H was also searched throughout the cell as a hydroxyl beside two electrons that metals trap, mostly by drawing two metals together as the O between them made way. That search was at (¼, ¼, ¼), and passed over any form whose undoing left the glass itself lower. Each such form has its own correction for images. It had no hops, so how fast it arises is unknown. Hops between those minima were then tried in rounds, the likeliest to carry the flow first, by nudged elastic bands or from guessed saddles, and each saddle was converged and relaxed down both sides. It gets the lesser of their gains, and lies no lower than either. A converged elastic band also joins its own ends, at its top, and a low one that failed to was run longer, with twice the images. A band can step over a narrow saddle or a gain, or pass through a minimum or a hop that spans the cell, and so may join its ends too low. The search paired only minima whose O lie within 3.5 Å in the perfect film, and tried at most two hops between two O. But the film can shift two O together, so a last stage also allowed pairs whose O lie further apart, and any hop that was guessed to be low. It tried those that were likely to lower the way across, in up to six rounds. The long-range barrier is the top of the lowest way that was found from a site to its own periodic image, over the cell's lowest site, without the zero-point energy. The diffusivity D is that of one defect in equilibrium on the whole periodic network, as the mean of three axes. The search aims at the lowest way in any direction, so D is often that of one channel, which repeats from cell to cell. Rates are from harmonic transition-state theory with quantum modes and no thermal expansion, times Skodje and Truhlar's tunnelling factor for a parabolic barrier. A prefactor is one saddle's rate divided by exp(−barrier/kT), so it includes the zero-point energy, which the barrier leaves out. Every method's rate has r²SCAN's prefactor, in which any other mode within 15 cm⁻¹ of zero counts as 15. The modes are the whole cell's, at the search's settings. A site's share of the time includes its vibrations' free energy, and a rate from the lowest site counts only for that site's share. Only the sites and saddles that matter most were converged at 540 eV, and have their own hybrids and modes. The rest keep the search's energies, moved as those moved on average, though a hybrid can reorder them by a few tenths of an eV. A linear fit of ours, of the hybrids' energies to interatomic distances, then picked any further minima of charge +1 that a hybrid might put under the lowest, and up to three of those were converged too. One was passed over if it lay in another relaxed film, or if its own or a neighbour's undoing showed a gain in r²SCAN, or by that fit one of over half its depth in a hybrid. No value is the fit's. It also picked saddles to converge, where their assumed heights made a hybrid's way across seem too low or too high. A step's free energy is never taken as lower than that of either end. Where unconverged minima more than halved D in that way, the weightiest were converged too. A missed hop would make D too low, and a missed deeper site too high. A real film also has rarer and deeper sites than one cell, and other defects that trap, so fewer defects should move more slowly there. A formation energy has the Fermi level at the same method's conduction edge, with the atoms at rest, counts O from ½O₂ and H from ½H₂, and has Kumagai and Oba's correction for a charge's images, as the mean over the cell's converged structures at that charge. The level is the Fermi level at which the lowest forms that were found at the two charges tie, wherever they lie in the cell. It's counted from that edge, so one in the gap is negative. D at the edge is for the Fermi level at the conduction edge, if the proton freely becomes the cell's lowest hydride or, where that was searched, its lowest hydroxyl beside two trapped electrons, which are assumed not to move. It counts H's own three modes in each. A hydride can in fact hop, which may raise it by several decades where the (+1/−1) level is in the gap, while a lower form at −1 would lower it. In, Ga and Zn count as bonded to O within 2.65, 2.35 and 2.5 Å, and to H within 2.45, 2.2 and 2.25. A bond to O is broken or made if it passes that by 0.15 Å on both sides.", "film's_making": "The film is modelled by 8 cubic, periodic and stoichiometric cells of 168 atoms, with no surface and no hydrogen of their own. A learned potential cooled each from a melt, at 10 K/ps from 1,900 to 700 K, at no pressure. r²SCAN relaxed the cells to zero pressure, though a cube keeps a shear stress of about 1 GPa, and aged them: it put a vacancy (neutral, and +2) or a proton at each O, or a hydride beside each metal atom, relaxed, undid that and relaxed again, and kept any form that was over 0.04 eV lower with no O–O or metal–metal bond. A wider search can still find lower ones. A sputtered or ALD film isn't made so, and its structure may differ.", "known_errors": "In six cells of different compositions, r²SCAN's search went on with more starts at every O and about 70% more hops, but within its limits on which minima it pairs. That moved the barrier by at most 0.04 eV (3%), and D at 300 °C by at most 0.4 of a decade. An anneal by a learned potential, of 32 ps at up to 900 K, then led to a deeper site in two, by 0.12 and 0.18 eV (9 and 15% of the barrier, and about a decade in D), or in all six, by up to 0.5, if changes that span the cell count. In 14 cells the lowest site and the two weightiest saddles were converged again in a cell eight times as large, in r²SCAN at the lower cutoff and with no new search. The heights of 27 saddles moved by 0.12 eV (root mean square; 9% of the mean barrier), and by up to 0.3, while 1 didn't converge. None of those cells was of lowered density. Some of a site's depth in a hybrid may be a gain of the film's that r²SCAN lacks. The remaining tests were of single hops in such films. At the full cutoff and with opposite finite differences, 12 hops' r²SCAN prefactors moved by 0.08 of a decade (root mean square; 20%), but the harmonic approximation itself wasn't tested. At the same structures, 31 r²SCAN barriers differed in VASP by 0.05 eV (root mean square; 6%). Against the RPA at the same structures, 36 barriers of defects with H were on average 12% lower in r²SCAN, and 7 to 8% in HSE06 and DD-PBE0, while HISS's scattered by 12%. For 24 of bare vacancies, the root mean square difference was 5% in HSE06 and DD-PBE0, 10% in r²SCAN and 14% in HISS.", "lab_check": "For H⁺ in crystalline In₂O₃, HSE06's diffusivity at 450 °C was 6 times the measured one, within our bar of 30 times, but its activation energy was 44% (0.21 eV) too high, which misses our bar of 25%. In amorphous InGaZnO₄, HSE06's diffusivity (a geometric mean of eight cells) was off from four measured ones by a factor of 12 (from the logarithms' root mean square), within the bar of 30, being about 12 times too low at 100 °C and 19 times too high at 400. Its activation energy was 54% (0.44 eV) over the slope through those four, which misses the bar of 25%, and the other methods' were 46 to 68% over. The search was widened after the first comparison, in which HSE06 had a factor of 14 and 61%. The four are from one study, by way of a later paper's figure, of films rich in H whose ratio we took to be 1:1:1, and don't lie on one line: deuterium's slope up to 200 °C is 0.89 eV, and H's from 300 °C is 1.29. In crystalline ZnO, where we set no bar as measured slopes disagree, HSE06's diffusivity at 300 °C was about 85 times two measured ones, which traps may lower. Models of films' anneals and transistors' drift that were built on like calculations have missed their tests against measurements.", "cell": {"name": "cell 3", "atoms": "In12 Ga36 Zn24 O96", "side_Å": 12.78, "film's_density_g/cm³": 5.48, "defects_per_cm³": "5e+20"}, "search": "432 relaxations and 401 tried hops (41 of them in the last stage) gave 347 minima and 287 saddles that were kept. Of those, 1 sites and 19 tops were converged at 540 eV and kept, which in r²SCAN at 300 °C have 100% of the defect's time and 74% of the resistance. The main ones are given.", "lowest_sites": [{"site": "O 141 (In2Zn2)", "hydrogen": [{"nearest_O_Å": 0.974, "next_O_Å": 2.25, "between_those_O_Å": 3.18, "nearest_O's_metals": "In at 2.14 Å (6 O), Zn at 2.17 Å (5 O), In at 2.27 Å (5 O)", "Bader_charge_e": 0.62}], "film's_change": {"furthest_move": "Zn by 2.44 Å", "move_over_0.5_Å": "1 Zn and 1 O", "bonds_broken": "1 In–O and 3 Zn–O", "bonds_made": "3 Zn–O"}, "share_of_the_defect's_time_in_r²SCAN": {"100 °C": "100%", "400 °C": "100%"}}], "lowest_way_across_in_r²SCAN": {"steps": 18, "sites": "O 158 (Ga2Zn), O 123 (Ga2Zn), O 138 (Ga2), O 85 (InGaZn), O 87 (InGaZn), O 157 (InGaZn), O 158 (Ga2Zn)"}, "limiting_steps": [{"step": "the proton turns on its O", "top": "a saddle", "sites": ["Ga2Zn"], "H_moves_Å": 2.14, "film's_change": {"furthest_move": "Ga by 0.45 Å", "bonds_broken": "1 Zn–O"}, "hydrogen": [{"nearest_O_Å": 0.965, "next_O_Å": 2.09, "between_those_O_Å": 2.9, "nearest_O's_metals": "Ga at 1.86 Å (4 O), Zn at 1.98 Å (4 O)", "Bader_charge_e": 0.58}], "atoms_within_3.5_Å_of_the_moving_H_xyz": "H 0.00 0.00 0.00; O -0.71 -0.65 -0.01; O 1.20 1.12 -1.28; Ga 0.11 2.27 -0.31; Ga 0.02 -2.20 -0.73; Zn -2.40 0.04 -0.79; O 0.76 2.18 1.33; O -1.65 2.06 -0.81; O 1.50 -1.69 -1.70; Ga 2.57 -0.14 -1.54; O -1.31 0.10 2.98; O -0.51 -3.41 0.54", "imaginary_wavenumber_cm⁻¹": 348, "over_the_lowest_site_eV": {"r²SCAN": 1.48, "HSE06": 1.44, "DD-PBE0": 1.41, "HISS": 1.39, "HSE06, relaxed": 1.45}, "prefactor_from_r²SCAN's_lowest_site_THz": {"100 °C": 0.25, "200 °C": 0.3, "300 °C": 0.33, "400 °C": 0.35}, "share_of_the_network's_resistance_in_r²SCAN": {"100 °C": "29%", "400 °C": "5%"}}, {"step": "the film rearranges about the defect", "top": "a saddle", "sites": ["Ga2Zn"], "H_moves_Å": 0.8, "film's_change": {"furthest_move": "Zn by 0.98 Å", "move_over_0.5_Å": "1 Zn", "bonds_broken": "1 Zn–O", "bonds_made": "1 Zn–O"}, "hydrogen": [{"nearest_O_Å": 0.973, "next_O_Å": 1.96, "between_those_O_Å": 2.76, "nearest_O's_metals": "Ga at 1.86 Å (4 O), Zn at 2.00 Å (3 O)", "Bader_charge_e": 0.6}], "atoms_within_3.5_Å_of_the_moving_H_xyz": "H 0.00 0.00 0.00; O -0.38 -0.58 0.68; O 1.62 1.07 -0.28; Ga 0.46 -2.20 0.34; Ga 0.58 2.16 0.79; O -1.17 2.12 0.23; Zn -2.35 -0.53 0.36; O 1.97 -1.74 -0.61; O -2.43 -0.85 -1.49; Ga 3.02 -0.18 -0.45; O -0.63 -3.12 -0.89; O 0.21 -1.47 -2.99; Ga -1.35 -2.12 -2.25; O 1.25 2.16 2.42", "imaginary_wavenumber_cm⁻¹": 49, "over_the_lowest_site_eV": {"r²SCAN": 1.43, "HSE06": 1.43, "DD-PBE0": 1.41, "HISS": 1.43, "HSE06, relaxed": 1.44}, "prefactor_from_r²SCAN's_lowest_site_THz": {"100 °C": 0.052, "200 °C": 0.061, "300 °C": 0.067, "400 °C": 0.071}, "share_of_the_network's_resistance_in_r²SCAN": {"100 °C": "26%", "400 °C": "9%"}}, {"step": "the proton turns on its O", "top": "a saddle", "sites": ["Ga2Zn"], "H_moves_Å": 2.5, "film's_change": {"furthest_move": "O by 0.61 Å", "move_over_0.5_Å": "1 O", "bonds_broken": "1 Ga–O", "bonds_made": "2 Zn–O"}, "hydrogen": [{"nearest_O_Å": 0.967, "next_O_Å": 2.4, "between_those_O_Å": 3.13, "nearest_O's_metals": "Ga at 1.89 Å (4 O), Ga at 1.93 Å (4 O)", "Bader_charge_e": 0.58}], "atoms_within_3.5_Å_of_the_moving_H_xyz": "H 0.00 0.00 0.00; O 0.89 -0.15 0.35; Zn -2.01 -0.74 -0.43; Ga 1.57 1.65 0.21; Ga 1.54 -1.81 -0.27; O -2.08 0.54 1.06; O -1.12 -0.45 -2.10; O 0.03 2.42 -0.44; O 0.41 -2.71 -1.45; O 2.80 1.30 -1.05; Ga -1.19 2.94 0.78; O 0.93 -2.96 1.03; Ga -1.46 0.78 2.83; O 0.22 0.27 3.37; Ga -0.22 -1.81 -2.93; O -2.08 -2.78 -0.13", "over_the_lowest_site_eV": {"r²SCAN": 1.63, "HSE06": 1.67, "DD-PBE0": 1.66, "HISS": 1.68, "HSE06, relaxed": 1.67}, "share_of_the_network's_resistance_in_r²SCAN": {"100 °C": "5%", "400 °C": "14%"}}, {"step": "the proton moves to another O", "top": "a saddle", "sites": ["InGaZn", "Ga2Zn"], "H_moves_Å": 1.27, "film's_change": {"furthest_move": "Zn by 0.66 Å", "move_over_0.5_Å": "1 Zn", "bonds_made": "1 Zn–O"}, "hydrogen": [{"nearest_O_Å": 1.217, "next_O_Å": 1.24, "between_those_O_Å": 2.4, "nearest_O's_metals": "Ga at 1.88 Å (4 O), Zn at 2.01 Å (5 O), In at 2.19 Å (6 O)", "Bader_charge_e": 0.62}], "atoms_within_3.5_Å_of_the_moving_H_xyz": "H 0.00 0.00 0.00; O -0.85 -0.27 -0.83; O 0.56 -0.08 1.10; Zn -1.78 -0.57 0.93; Ga 1.51 -1.68 0.93; Ga -0.14 -1.76 -1.72; Ga 1.41 1.57 1.41; O 0.46 -2.69 -0.27; O 0.03 2.63 0.78; O 2.72 1.43 0.17; In -2.21 0.96 -2.02; O 1.39 -1.21 -2.56; O 3.04 -1.34 -0.03; O -2.27 0.50 2.45; O -3.39 0.34 -0.12; O -2.01 -2.62 1.08", "imaginary_wavenumber_cm⁻¹": 903, "over_the_lowest_site_eV": {"r²SCAN": 1.54, "HSE06": 1.59, "DD-PBE0": 1.62, "HISS": 1.7, "HSE06, relaxed": 1.6}, "prefactor_from_r²SCAN's_lowest_site_THz": {"100 °C": 24.0, "200 °C": 10.0, "300 °C": 6.0, "400 °C": 4.1}, "share_of_the_network's_resistance_in_r²SCAN": {"100 °C": "0%", "400 °C": "0%"}, "sets_the_barrier_in": ["r²SCAN", "HSE06", "DD-PBE0", "HISS", "HSE06, relaxed"]}], "long-range_barrier_eV": {"r²SCAN": 1.54, "HSE06": 1.59, "DD-PBE0": 1.62, "HISS": 1.7, "HSE06, relaxed": 1.6}, "its_range_across_methods": {"eV": 0.15, "percent_of_their_mean": 9}, "that_barrier_plus_the_lowest_site's_formation_energy_eV": {"r²SCAN": 0.3, "HSE06": 0.57, "DD-PBE0": 1.07, "HISS": 1.07, "HSE06, relaxed": 0.61}, "level_(+1/−1)_between_the_lowest_forms,_with_H⁻_alone_at_−1,_from_the_conduction_edge_eV": {"HSE06, relaxed": 0.82}, "that_level_with_the_lower_of_H⁻_and_a_hydroxyl_beside_two_trapped_electrons_eV": {"r²SCAN": 0.79, "HSE06": 0.55, "DD-PBE0": 0.07, "HISS": 0.17, "HSE06, relaxed": 0.52}, "methods_agree_on_that_one's_sign": true, "diffusivity": {"100 °C": {"log10_of_D_in_cm²/s": {"r²SCAN": -22.9, "HSE06": -23.0, "DD-PBE0": -22.9, "HISS": -24.1, "HSE06, relaxed": -23.2}, "range_in_decades": 1.2, "log10_of_D_at_the_edge": {"r²SCAN": -22.9, "HSE06": -23.0, "DD-PBE0": -23.0, "HISS": -24.1, "HSE06, relaxed": -23.2}, "proton's_over_deuteron's_in_r²SCAN": 1.5}, "200 °C": {"log10_of_D_in_cm²/s": {"r²SCAN": -18.5, "HSE06": -18.7, "DD-PBE0": -18.7, "HISS": -19.4, "HSE06, relaxed": -18.8}, "range_in_decades": 0.9, "log10_of_D_at_the_edge": "the same", "proton's_over_deuteron's_in_r²SCAN": 1.5}, "300 °C": {"log10_of_D_in_cm²/s": {"r²SCAN": -15.6, "HISS": -16.4, "HSE06, relaxed": -15.9}, "range_in_decades": 0.8, "log10_of_D_at_the_edge": "the same", "proton's_over_deuteron's_in_r²SCAN": 1.5}, "400 °C": {"log10_of_D_in_cm²/s": {"r²SCAN": -13.5, "HSE06": -13.7, "DD-PBE0": -13.8, "HISS": -14.2, "HSE06, relaxed": -13.8}, "range_in_decades": 0.7, "log10_of_D_at_the_edge": "the same", "proton's_over_deuteron's_in_r²SCAN": 1.5}}, "Arrhenius_fit_of_D": {"activation_energy_eV": {"r²SCAN": 1.56, "HSE06": 1.53, "DD-PBE0": 1.52, "HISS": 1.64, "HSE06, relaxed": 1.55}, "log10_of_D0_in_cm²/s": {"r²SCAN": -1.8, "HSE06": -2.3, "DD-PBE0": -2.4, "HISS": -2.0, "HSE06, relaxed": -2.3}}, "notes": ["The defect was undone at 80 minima of charge +1, and the film gained under 0.05 eV at each.", "At 1 of these sites and saddles the modes failed, or didn't suit a minimum or a saddle, so the others' stand in.", "The last stage ended with some hops still worth trying."], "run_times": ["rough r²SCAN relaxations of a search, in our DFT code, 76 runs (168 atoms): 51 to 280 s each on 4 vCPUs (AMD EPYC, Intel Xeon).", "rough r²SCAN searches for saddles, from guesses or nudged elastic bands, with their descents, in our DFT code, 120 runs (169 atoms): 748 to 3,900 s each on 4 vCPUs (AMD EPYC, Intel Xeon).", "rough r²SCAN searches for saddles, from guesses or nudged elastic bands, with their descents, in our DFT code, 41 runs (169 atoms): 102 to 1,437 s each on 8 vCPUs (AMD EPYC, Intel Xeon).", "rough r²SCAN nudged elastic bands with twice the images, and their saddles and descents, in our DFT code (169 atoms): 840 s on 8 vCPUs (AMD EPYC).", "rough r²SCAN relaxations of a search, in our DFT code, 10 runs (168 atoms): 30 to 125 s each on 8 vCPUs (AMD EPYC, Intel Xeon).", "r²SCAN relaxation and single point, in our DFT code (169 atoms): 17 s on one H200.", "single points in HSE06, DD-PBE0, HISS, with the search for lower states, in our DFT code, 11 runs (169 atoms): 37 to 56 s each on one H200.", "HSE06 relaxation and single point, in our DFT code (169 atoms): 27 s on one H200.", "the whole cell's rough r²SCAN force constants, by finite differences, in our DFT code, 10 runs (169 atoms): 116 to 171 s each on one H200.", "r²SCAN saddle search and single point, in our DFT code, 11 runs (169 atoms): 13 to 20 s each on one H200.", "HSE06 saddle search and single point, in our DFT code, 11 runs (169 atoms): 26 to 42 s each on one H200.", "the whole cell's rough r²SCAN force constants, by finite differences, in our DFT code, 10 runs (169 atoms): 127 to 201 s each on one H100.", "single points in HSE06, DD-PBE0, HISS, with the search for lower states, in our DFT code, 9 runs (169 atoms): 38 to 60 s each on one H100.", "the molecule H₂ in each method, in our DFT code (2 atoms): 68 s on one H200.", "r²SCAN saddle search and single point, in our DFT code, 8 runs (169 atoms): 188 to 810 s each on 8 vCPUs (AMD EPYC, Intel Xeon).", "HSE06 saddle search and single point, in our DFT code, 8 runs (169 atoms): 27 to 40 s each on one H100."]}